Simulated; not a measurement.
{"material": "amorphous Ta₇₄Sr₂₁Hf₅ oxide", "family": "amorphous high-κ oxides", "design": {"base": "Ta", "second": "Hf", "second_percent": 5, "third": "Sr", "third_percent": 21, "fourth": null, "fourth_percent": 0, "nitrogen": 0}, "nominal_atomic_percent": {"Hf": 1.58, "O": 68.35, "Sr": 6.65, "Ta": 23.42}, "method": "One cell of this glass, which learned potentials quenched from the melt and DFT then relaxed. One cell's values scatter about the glass's. Springs kept the hot anions from pairing. So fast a quench leaves more disorder than a real glass has, and the composition may really crystallise or unmix. VASP then calculated the cells in r²SCAN+rVV10 at one k-point, without spin. A cell counts as relaxed if no force is over 0.15 eV/Å. A learned potential proposes how the ions follow a strain or a field, and directions in which it slides are pinned. That can leave one cell's modulus a fifth too high. The moduli are Voigt's averages, an upper bound. Neighbours are counted within 1.32 times the cation's usual distance to its three nearest anions, and their means are over the cations. The mean bond length averages each kind of bond's median. The formation energy is from the elements' crystals and molecules, whose runs had their own cutoff and k-meshes, with no correction. The electrons' responses are plain r²SCAN's. The spectrum is of independent electrons on a finer mesh, with the empty bands raised by HSE06's shift. Tauc's line is fitted where α is 30,000 to 200,000 per cm, and no gap is given where it ends well below the cells' lowest transitions. The index is at 633 nm, from ε∞ in a finite field, with that spectrum's dispersion.", "check_against_measurements": {"summary": "Against measurements on dense films and bulk glasses of oxides and oxynitrides, this method's mean error, and its root-mean-square error in a change, were: density 1% low and 5% (45 cases); Young's modulus 18% low and 21% (29 cases); index 1% high and 3% (34 cases); dielectric constant κ 3% low and 37% (76 cases); Tauc gap 13% low and 23% (31 cases, and 1 with no value). Over amorphous materials of all sorts, they were 1% high and 2% for 50 bond lengths, and 1% high and 13% for 53 coordination numbers. No formation energy or thermal conductivity was compared.", "properties": {"density": {"bar": "met", "least_change_taken_as_resolved": "12%"}, "Young's modulus": {"bar": "missed, with an error in a change of 21% (23% among films), against a bar of 11% and 64% for predicting no change", "least_change_taken_as_resolved": "26%"}, "refractive index": {"bar": "missed, with an error in a change of 4.1% among films, against a bar of 3.5% and 19% for predicting no change", "least_change_taken_as_resolved": "7%"}, "dielectric constant κ": {"bar": "missed, with an error in a change of 37% (45% among films), against a bar of 15% and 90% for predicting no change", "least_change_taken_as_resolved": "57%"}, "Tauc gap": {"bar": "missed, with an error in a change of 23%, against a bar of 9% and 39% for predicting no change", "least_change_taken_as_resolved": "26%"}, "mean bond length": {"bar": "missed, with an error in a change of 2.7% among films, against a bar of 2% and 22% for predicting no change", "least_change_taken_as_resolved": "4%"}, "mean coordination number": {"bar": "missed, with an error in a change of 13% (15% among films), against a bar of 10% and 69% for predicting no change", "least_change_taken_as_resolved": "17%"}}}, "atoms_in_the_cell": {"Hf": 2, "O": 71, "Sr": 7, "Ta": 24}, "density_g_per_cm3": 7.195, "youngs_modulus_gpa": 84.051, "mean_coordination": 6.152, "mean_bond_length_angstrom": 2.162, "formation_energy_ev_per_atom": -3.169, "static_dielectric_constant": 17.085, "refractive_index": 2.013, "tauc_gap_ev": 4.947, "bulk_modulus_gpa": 67.416, "shear_modulus_gpa": 32.522, "electronic_dielectric_constant": 3.905, "hse06_gap_between_levels_at_gamma_ev": 5.036, "failures": [], "structure_from_the_learned_potential": {"cubic_cell_side_angstrom": 11.488, "positions_angstrom": {"Hf": [[6.286, 8.82, 2.551], [11.233, 8.492, 6.521]], "O": [[1.366, 3.071, 10.491], [2.786, 1.732, 0.932], [0.179, 3.892, 7.53], [3.53, 3.653, 9.297], [9.13, 2.284, 5.602], [9.882, 3.562, 3.401], [8.379, 11.096, 5.482], [10.334, 3.68, 0.074], [0.456, 1.164, 5.743], [3.055, 9.933, 4.825], [0.871, 8.243, 4.694], [1.492, 10.241, 1.405], [0.535, 4.089, 1.691], [2.226, 5.496, 0.392], [2.737, 5.785, 3.254], [1.699, 8.767, 9.578], [6.914, 0.528, 0.366], [10.253, 9.371, 8.127], [7.588, 9.062, 7.079], [4.954, 5.393, 1.471], [7.012, 6.962, 2.068], [2.006, 7.971, 2.087], [9.035, 6.838, 8.153], [9.703, 1.454, 10.046], [9.249, 4.314, 9.009], [9.048, 8.001, 10.693], [11.449, 5.571, 9.825], [3.615, 7.856, 0.167], [2.946, 0.534, 6.174], [5.373, 3.814, 3.404], [5.197, 2.972, 7.377], [10.977, 10.371, 5.59], [6.255, 9.219, 0.537], [9.548, 8.156, 5.389], [1.428, 9.692, 7.065], [5.227, 10.349, 3.367], [3.203, 0.804, 3.354], [10.988, 10.321, 10.69], [5.976, 10.883, 9.299], [2.769, 10.564, 10.818], [0.645, 0.142, 8.688], [8.768, 10.32, 0.775], [9.574, 5.135, 6.171], [9.867, 0.606, 3.459], [0.978, 10.867, 3.635], [0.23, 6.733, 7.242], [0.323, 7.999, 0.142], [5.287, 5.672, 5.077], [3.338, 3.715, 5.497], [5.298, 1.629, 5.048], [0.746, 1.99, 3.125], [5.006, 7.885, 7.129], [7.7, 5.173, 3.779], [0.091, 1.111, 0.988], [4.692, 7.473, 2.961], [6.034, 5.245, 9.077], [3.809, 10.039, 8.145], [6.714, 8.069, 4.594], [5.583, 10.652, 6.222], [10.573, 8.902, 2.254], [3.002, 0.976, 9.211], [7.088, 3.803, 5.897], [8.971, 1.918, 1.314], [5.008, 2.507, 10.854], [9.691, 0.567, 7.44], [7.031, 0.966, 3.009], [6.736, 8.415, 9.293], [7.525, 4.126, 11.368], [8.553, 10.454, 9.606], [7.995, 9.838, 3.194], [7.217, 2.482, 9.216]], "Sr": [[6.88, 6.274, 6.896], [2.136, 2.571, 7.292], [6.295, 2.665, 1.424], [2.612, 3.467, 3.185], [6.62, 6.594, 11.143], [7.136, 1.226, 6.98], [3.465, 7.464, 5.179]], "Ta": [[0.642, 4.57, 11.257], [2.229, 10.498, 8.968], [5.591, 9.497, 7.76], [10.272, 11.452, 9.113], [6.991, 10.524, 10.843], [8.44, 0.258, 2.211], [8.098, 9.245, 5.093], [1.603, 0.638, 2.046], [1.525, 10.941, 5.598], [3.145, 2.218, 10.537], [8.781, 4.052, 4.933], [10.107, 0.636, 5.443], [5.96, 5.787, 3.242], [10.206, 9.054, 0.26], [3.337, 6.463, 1.671], [8.611, 8.508, 8.766], [10.693, 5.302, 7.976], [2.063, 8.881, 11.471], [5.536, 3.501, 9.141], [10.724, 2.66, 1.934], [0.763, 9.039, 3.008], [5.161, 3.514, 5.35], [4.381, 11.397, 4.633], [8.743, 3.187, 10.341]]}}, "structure_relaxed_by_dft": {"cubic_cell_side_angstrom": 11.418, "positions_angstrom": {"Hf": [[6.146, 8.795, 2.531], [11.034, 8.343, 6.561]], "O": [[1.356, 2.964, 10.401], [2.778, 1.674, 0.969], [0.16, 3.761, 7.412], [3.513, 3.624, 9.287], [9.096, 2.271, 5.525], [9.815, 3.57, 3.325], [8.327, 11.042, 5.427], [10.262, 3.729, 0.024], [0.502, 1.084, 5.703], [3.028, 9.783, 4.78], [0.805, 8.213, 4.717], [1.47, 10.121, 1.433], [0.572, 4.042, 1.635], [2.279, 5.415, 0.34], [2.688, 5.708, 3.279], [1.691, 8.653, 9.531], [6.763, 0.542, 0.481], [10.255, 9.485, 8.11], [7.589, 9.02, 7.015], [4.943, 5.352, 1.481], [6.93, 6.958, 2.057], [1.915, 7.83, 2.046], [9.402, 7.089, 7.843], [9.657, 1.557, 9.944], [9.16, 4.502, 8.862], [9.0, 7.94, 10.584], [0.073, 5.518, 9.66], [3.639, 7.792, 0.214], [2.933, 0.386, 6.23], [5.262, 3.817, 3.436], [5.17, 2.973, 7.373], [10.885, 10.254, 5.622], [6.174, 9.154, 0.502], [9.462, 8.106, 5.235], [1.391, 9.522, 7.08], [5.149, 10.369, 3.294], [3.094, 0.801, 3.432], [10.939, 10.299, 10.643], [5.968, 10.789, 9.239], [2.74, 10.464, 10.776], [0.692, 0.205, 8.615], [8.667, 10.294, 0.717], [9.558, 5.139, 6.093], [9.816, 0.576, 3.416], [0.908, 10.761, 3.624], [0.484, 6.603, 7.022], [0.273, 7.913, 0.125], [5.273, 5.637, 5.125], [3.273, 3.743, 5.563], [5.201, 1.633, 5.073], [0.677, 1.964, 3.119], [5.013, 7.779, 7.07], [7.631, 5.111, 3.709], [0.083, 1.077, 0.957], [4.596, 7.43, 2.99], [5.979, 5.275, 9.0], [3.808, 9.883, 8.133], [6.624, 8.02, 4.528], [5.576, 10.549, 6.156], [10.426, 8.858, 2.246], [3.081, 0.908, 9.178], [7.064, 3.786, 5.873], [8.904, 1.912, 1.263], [5.019, 2.515, 10.835], [9.647, 0.623, 7.384], [7.03, 1.119, 3.096], [6.743, 8.299, 9.17], [7.454, 4.174, 11.226], [8.5, 10.443, 9.528], [7.855, 9.829, 3.126], [7.207, 2.506, 9.122]], "Sr": [[6.948, 6.24, 6.884], [2.121, 2.456, 7.304], [6.303, 2.766, 1.466], [2.559, 3.395, 3.265], [6.505, 6.609, 11.078], [7.094, 1.236, 6.913], [3.265, 7.262, 5.322]], "Ta": [[0.689, 4.517, 11.135], [2.217, 10.394, 8.903], [5.587, 9.39, 7.713], [10.257, 0.032, 9.057], [6.945, 10.507, 10.837], [8.34, 0.29, 2.229], [8.011, 9.204, 5.026], [1.561, 0.6, 2.072], [1.496, 10.734, 5.583], [3.16, 2.153, 10.517], [8.745, 4.028, 4.877], [10.074, 0.615, 5.412], [5.902, 5.792, 3.257], [10.139, 9.01, 0.262], [3.297, 6.383, 1.689], [8.628, 8.559, 8.719], [10.762, 5.282, 7.826], [2.056, 8.779, 11.416], [5.509, 3.523, 9.132], [10.654, 2.643, 1.869], [0.704, 8.936, 2.997], [5.102, 3.542, 5.384], [4.329, 11.324, 4.664], [8.711, 3.3, 10.179]]}}, "run_times": ["melt and quench on the learned potential PET-MAD-S 1.6 (with VASP's single points, to correct its pressure), 6 runs (101 to 104 atoms): 3,746 to 6,413 s each on 4 vCPUs (Intel Xeon).", "r²SCAN+rVV10 relaxation in VASP, 6 runs (101 to 104 atoms): 363 to 1,929 s each on 16 vCPUs (AMD EPYC, Intel Xeon).", "r²SCAN response to a field in VASP, 4 runs (101 to 104 atoms): 1,835 to 4,400 s each on 16 vCPUs (AMD EPYC, Intel Xeon).", "r²SCAN+rVV10 force constants in VASP, 4 runs (101 to 104 atoms): 567 to 1,448 s each on 16 vCPUs (AMD EPYC, Intel Xeon).", "r²SCAN+rVV10 elastic constants in VASP, 6 runs (101 to 104 atoms): 728 to 1,505 s each on 16 vCPUs (AMD EPYC, Intel Xeon).", "HSE06 levels in VASP, 4 runs (101 to 104 atoms): 169 to 978 s each on 16 vCPUs (AMD EPYC, Intel Xeon).", "r²SCAN optical spectrum in VASP, 4 runs (101 to 104 atoms): 706 to 938 s each on 16 vCPUs (AMD EPYC, Intel Xeon).", "r²SCAN response to a field in VASP (again, by damped steps, as the Born charges had missed their sum rule) (102 atoms): 3,785 s on 16 vCPUs (AMD EPYC)."]}